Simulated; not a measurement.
{"formula": "TlAg2GaF6", "space_group": "R-3", "property": "Bader charges", "method": {"name": "r²SCAN, with Bader's analysis of the density", "program": "our DFT code", "known_error": "In our tests on over 100 crystals, our DFT code's and VASP's mean charges of an element differed by 0.01 e in the median, and by about 0.3 e at most, in perchlorates, where our DFT code's match a calculation with all the electrons."}, "notes": ["A Bader charge is not an oxidation state: in a salt it's usually smaller, and in an alloy it also counts how the atoms share the space.", "Our own script averages the atoms' charges, and gives any maximum of the density on a bond between two like atoms of a non-metal or metalloid to those atoms.", "The values leave out spin–orbit coupling.", "The remaining notes are on the crystal's structure and ground state.", "r²SCAN puts Cu's and Ag's filled d levels too high, so such a compound's gap is typically 1 to 2 eV too narrow, and can close.", "With spin–orbit coupling a gap in r²SCAN is usually too narrow, so it needn't be nearer the real one than the gap without."], "structure": {"cell": {"a": 6.196, "c": 13.946}, "sites": [["Tl", "3a", 0, 0, 0], ["Ag", "6c", 0, 0, 0.2616], ["Ga", "3b", 0, 0, 0.5], ["F", "18f", 0.0104, 0.2548, 0.4214]], "relaxed_in": "r²SCAN", "starting_structure": "a calculated one from the Alexandria database"}, "values": {"mean_charges_e": {"Tl": 0.9, "Ag": 0.78, "Ga": 2.19, "F": -0.78}, "mean_basin_volumes_Å3": {"Tl": 27.0, "Ag": 20.6, "Ga": 6.4, "F": 13.3}}, "ground_state": {"method": "r²SCAN", "program": "our DFT code", "energy_above_hull_meV_per_atom": 26, "magnetic_order": "none"}, "run_times": {"this_property": ["Our DFT code, r²SCAN single point with Bader charges (10 atoms, 7×7×7 k-mesh): 22 s on 4 vCPUs (Intel Xeon)."]}}